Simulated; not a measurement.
{"formula": "Bi2Ti4O11", "space_group": "C2/c", "property": "point defect", "of": {"defect": "Cl on O's site", "site": ["O", "8f", 0.1839, 0.259, 0.7228]}, "method": {"name": "r²SCAN supercell at one k-point, searched from several starting structures in PBEsol, relaxed in VASP, given its energies by single points in our DFT code, corrected for its size, and set against HSE06's band edges", "program": "VASP 6.6.1 for the supercells' structures, with our DFT code for their energies, our DFT code for the band edges and the permittivity, and pydefect 0.10.1 for the correction", "known_error": "Twenty donors' levels were 0.15 eV from measured ones on average, but the seven deeper than 0.1 eV were 0.4 off and the worst 1.4; formation energies were 0.5 eV off for Schottky and Frenkel pairs, nearly all in halides, and a like calculation of neutral oxygen vacancies was 0.8 eV off. All those tests but the oxygen vacancies' had VASP's energies for the supercells, and not our DFT code's. The cells weren't relaxed again in our DFT code, which would usually change the energies only slightly."}, "notes": ["Only the nearest neighbours are listed, so longer bonds may be left out. In such a compound of Bi and Ti, HSE06's gap may be too wide as well as too narrow, and the levels' depths err with it. The edges' error also passes into the formation energies of charged states, and of those with a shallow or localised carrier."], "caution": "Some of these results are doubtful; see the notes after them.", "structure": {"cell": {"a": 14.673, "b": 3.805, "c": 15, "beta": 93.01}, "sites": [["Bi", "8f", 0.1788, 0.1717, 0.3197], ["Ti", "8f", 0.0522, 0.2508, 0.6403], ["Ti", "8f", 0.1464, 0.26, 0.0171], ["O", "4e", 0, 0.7718, 0.25], ["O", "8f", 0.054, 0.2496, 0.9254], ["O", "8f", 0.0786, 0.2519, 0.1285], ["O", "8f", 0.1376, 0.2469, 0.5345], ["O", "8f", 0.1839, 0.259, 0.7228], ["O", "8f", 0.2308, 0.2335, 0.9171]], "relaxed_in": "r²SCAN", "starting_structure": "a measured one from the Crystallography Open Database"}, "values": {"host_band_gap_eV": 3.6, "stable_charges": [1, 0], "further_charges_may_be_stable": true, "transition_levels": [{"charges": "+1/0", "above_valence_band_eV": 3.59, "below_conduction_band_eV": 0.01, "kind": "shallow donor"}], "formation_energy_with_fermi_level_at_valence_band_top_eV": {"+1": -0.79, "0": 2.81}, "formation_energy_with_fermi_level_in_mid_gap_eV": 1.01, "growth_for_these_energies": {"favours_the_defect": "most", "chemical_potentials_from_elements_at_0_K_eV": {"Cl": -1.95, "O": -2.29}, "in_equilibrium_with": ["elemental Bi", "solid TiO₂ from the Materials Project", "solid BiOCl from the Materials Project"]}}, "ground_state": {"method": "r²SCAN", "program": "our DFT code", "energy_above_hull_meV_per_atom": 0, "magnetic_order": "none"}, "notes_on_the_results": {"notes": ["Charges from +1 to −1 were calculated, in a supercell of 102 atoms whose images lie 9.3 Å apart. There, at one mean-value k-point, away from Γ, VASP relaxed twelve defect structures with PBEsol, and then, with r²SCAN, the best at each charge that the defect held. A relaxation stops, often at its first step in the second functional, once it is predicted to gain under 4 meV more in the first or 8 meV in the second, and that gain is counted. One that runs out of steps may have up to 50 meV left. The size correction (after Kumagai and Oba) uses a static permittivity of 28 to 72 by axis. Of three sites it is on the one that is lowest at a charge of +1, by 0.51 and 1.43 eV in PBEsol. Its other charges were started only there, and on another site its levels may differ. Of the six sites that O has, only three were calculated.", "Aligned by the mean electrostatic potential, HSE06's valence-band top lies 0.57 eV below r²SCAN's, and its conduction-band bottom 0.48 eV above r²SCAN's, whose gap is 2.54 eV with the supercell's settings. These values leave out spin–orbit coupling, which hardly changes the ground state's gap. Unless it is said below, a deep level stays put while those edges move, so its depth changes by that edge's shift.", "The formation energies and levels are from single points in our DFT code with r²SCAN, at the same k-point, on the structures that VASP relaxed: the perfect cell's and the defect's at a charge of +1. The elements' energies are our DFT code's too, as the chemical potentials are. The structures, the spins, the orbitals that decide which states count and the band masses are VASP's. So are r²SCAN's own gap and band edges above.", "The level (+1/0) is shallow: no deeper state of its electron was found by a search that began in PBEsol, and a hydrogen-like model with a calculated band mass of 1.4 free-electron masses binds it by under 0.01 eV.", "At a charge of +1, it has 1 Ti at 2.49 Å, 3 Bi at 2.69 to 2.82 Å and 6 O at 2.87 to 3.01 Å, where O had 3 Bi at 2.16 to 2.61 Å, 1 Ti at 2.24 Å and 6 O at 2.75 to 2.87 Å, and 2 Bi atoms have moved 0.6 to 0.7 Å away from the defect's site.", "At a charge of −1 the extra electrons spread widely from each of the search's usual starting structures that settled in PBEsol, whose conduction band lies too low. So four distorted starting structures were relaxed again at a k-point where that band lies 0.05 eV higher. None gave a settled structure with those electrons localised in the gap. A DX centre isn't ruled out.", "Cl₂ and O₂ are taken as no richer than at 1000 K and 1 bar, and all else is at 0 K. With the Fermi level less than 0.79 eV above the valence-band top its energy is below zero, so it would form until it had pushed the Fermi level back.", "The remaining notes are on the crystal's structure and ground state.", "Without spin–orbit coupling, a wide gap in r²SCAN of an oxide of Bi is typically within about 10% of the measured edge of absorption."]}, "run_times": {"this_property": ["Our DFT code, r²SCAN single point (34 atoms, 24 k-points): 19 s on 4 vCPUs (AMD EPYC).", "Our DFT code, HSE06 single point with band energies (34 atoms, 24 k-points, bands at 3 k-points): 5.1 min on 16 vCPUs (AMD EPYC).", "Our DFT code, r²SCAN single point with band energies (34 atoms, 54 k-points, bands at 4 k-points): 12 s on 16 vCPUs (AMD EPYC).", "Our DFT code, r²SCAN DFPT Γ-point phonons, permittivity and Born charges with their ground state (34 atoms, 48 k-points, further k-points of its own for the field's response): 2.9 min on 16 vCPUs (AMD EPYC).", "Our DFT code, r²SCAN DFPT Γ-point phonons with their ground state (34 atoms, 150 k-points): 6.1 min on 16 vCPUs (AMD EPYC).", "pydefect, finite-size charge corrections, 14 runs: 2 to 4 s each on 4 vCPUs, summing to 40 s.", "Our DFT code, r²SCAN single point, 2 runs (102 atoms, 1 k-point): 36 s (charged cell) and 81 s on 4 vCPUs (Intel Xeon).", "Its runs, timed or not, include those on the perfect crystal, and any on an element, but not those behind its hull of competing phases."]}}